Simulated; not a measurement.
{"formula": "Ag6TaVS8", "space_group": "P-4m2", "property": "Raman spectrum", "method": {"name": "harmonic modes at Γ, from force constants by displacements in r²SCAN+rVV10, and Born charges and Raman tensors by perturbation theory in r²SCAN, with Placzek's formula for a powder's areas at 532 nm and 300 K, off resonance", "program": "The DFT code, with our own scripts for the modes, their symmetries and their areas", "known_error": "In our tests on 40 insulators, half of 110 measured Raman lines were met within 1.4%, and nine in ten within 7%; the line of largest area was the one that is measured strongest in 8 of 10 crystals (whose spectra we took from memory), and no efficiency was set against a measured one."}, "notes": ["Strongest means of largest area. Widths aren't calculated, and a narrow line may stand taller.", "Only a few kinds of bond are examined in naming a mode's motion, so it may also stretch others.", "The values leave out spin–orbit coupling.", "The remaining notes are on the crystal's structure and ground state.", "r²SCAN+rVV10 puts Cu's and Ag's filled d levels too high, so such a compound's gap is typically 0.6 to 1.1 eV too narrow, and can close."], "caution": "Some of these results are doubtful; see the notes after them.", "structure": {"cell": {"a": 8.437, "c": 5.973}, "sites": [["Ag", "1a", 0, 0, 0], ["Ag", "1b", 0.5, 0.5, 0], ["Ag", "4i", 0.2479, 0.2479, 0.5], ["Ta", "1c", 0.5, 0.5, 0.5], ["V", "1d", 0, 0, 0.5], ["S", "4j", 0.2159, 0, 0.2827], ["S", "4k", 0.2738, 0.5, 0.2752]], "relaxed_in": "r²SCAN+rVV10", "starting_structure": "a calculated one from the Open Quantum Materials Database"}, "values": {"lines_allowed_by_symmetry": 29, "strongest_line_cm-1": 361, "strongest_line_percent_of_area": 22, "strongest_line_efficiency_1e-9_per_cm_per_sr": 820, "total_efficiency_1e-9_per_cm_per_sr": 3700, "lines": [{"frequency_cm-1": 36, "symmetry": "B2", "area_percent_of_strongest": null, "kinetic_energy_and_motion": "Ag 64%, S 20%"}, {"frequency_cm-1": 36, "symmetry": "E", "area_percent_of_strongest": null, "kinetic_energy_and_motion": "Ag 90%"}, {"frequency_cm-1": 39, "symmetry": "E", "area_percent_of_strongest": null, "kinetic_energy_and_motion": "Ag 89%"}, {"frequency_cm-1": 64, "symmetry": "E", "area_percent_of_strongest": "<1", "kinetic_energy_and_motion": "Ag 82%"}, {"frequency_cm-1": 91, "symmetry": "B1", "area_percent_of_strongest": 2, "kinetic_energy_and_motion": "Ag 89%"}, {"frequency_cm-1": 94, "symmetry": "B2", "area_percent_of_strongest": 31, "kinetic_energy_and_motion": "Ag 73%, Ta 24%"}, {"frequency_cm-1": 98, "symmetry": "E", "area_percent_of_strongest": 43, "kinetic_energy_and_motion": "Ag 68%, Ta 27%"}, {"frequency_cm-1": 106, "symmetry": "B2", "area_percent_of_strongest": 1, "kinetic_energy_and_motion": "Ag 96%"}, {"frequency_cm-1": 117, "symmetry": "A1", "area_percent_of_strongest": 3, "kinetic_energy_and_motion": "Ag 95%"}, {"frequency_cm-1": 118, "symmetry": "E", "area_percent_of_strongest": "<1", "kinetic_energy_and_motion": "Ag 59%, Ta 30%"}, {"frequency_cm-1": 128, "symmetry": "B2", "area_percent_of_strongest": 2, "kinetic_energy_and_motion": "Ag 63%, Ta 26%"}, {"frequency_cm-1": 144, "symmetry": "B2", "area_percent_of_strongest": 8, "kinetic_energy_and_motion": "S 39%, V 34%, Ag 27%"}, {"frequency_cm-1": 150, "symmetry": "E", "area_percent_of_strongest": 18, "kinetic_energy_and_motion": "S 42%, V 36%, Ag 22%"}, {"frequency_cm-1": 224, "symmetry": "E", "area_percent_of_strongest": "<1", "kinetic_energy_and_motion": "S 90%"}, {"frequency_cm-1": 242, "symmetry": "E", "area_percent_of_strongest": "<1", "kinetic_energy_and_motion": "S 89%"}, {"frequency_cm-1": 264, "symmetry": "B2", "area_percent_of_strongest": 1, "kinetic_energy_and_motion": "S 86%"}, {"frequency_cm-1": 264, "symmetry": "E", "area_percent_of_strongest": 2, "kinetic_energy_and_motion": "S 90%"}, {"frequency_cm-1": 273, "symmetry": "B1", "area_percent_of_strongest": 22, "kinetic_energy_and_motion": "S 93%"}, {"frequency_cm-1": 273, "symmetry": "A1", "area_percent_of_strongest": 19, "kinetic_energy_and_motion": "S 98%"}, {"frequency_cm-1": 295, "symmetry": "E", "area_percent_of_strongest": 2, "kinetic_energy_and_motion": "S 94%"}, {"frequency_cm-1": 296, "symmetry": "A1", "area_percent_of_strongest": 82, "kinetic_energy_and_motion": "S 99%"}, {"frequency_cm-1": 298, "symmetry": "B2", "area_percent_of_strongest": 2, "kinetic_energy_and_motion": "S 89%"}, {"frequency_cm-1": 298, "symmetry": "B1", "area_percent_of_strongest": 73, "kinetic_energy_and_motion": "S 95%"}, {"frequency_cm-1": 361, "symmetry": "A1", "area_percent_of_strongest": 100, "kinetic_energy_and_motion": "S 99%; stretches V–S"}, {"frequency_cm-1": 373, "symmetry": "B2", "area_percent_of_strongest": "<1", "kinetic_energy_and_motion": "S 80%, Ta 18%; stretches Ta–S"}, {"frequency_cm-1": 374, "symmetry": "E", "area_percent_of_strongest": 1, "kinetic_energy_and_motion": "S 80%, Ta 18%; stretches Ta–S"}, {"frequency_cm-1": 396, "symmetry": "A1", "area_percent_of_strongest": 36, "kinetic_energy_and_motion": "S 99%; stretches Ta–S"}, {"frequency_cm-1": 398, "symmetry": "B2", "area_percent_of_strongest": "<1", "kinetic_energy_and_motion": "V 55%, S 44%; stretches V–S"}, {"frequency_cm-1": 401, "symmetry": "E", "area_percent_of_strongest": 3, "kinetic_energy_and_motion": "V 54%, S 45%; stretches V–S"}], "optical_modes_by_where_symmetry_allows_them": {"Raman": "5A1 + 3B1", "Raman and infrared": "9B2 + 12E", "neither Raman nor infrared": "4A2"}, "mean_electronic_permittivity": 4.99}, "ground_state": {"method": "r²SCAN+rVV10", "program": "dft", "energy_above_hull_meV_per_atom": 46, "magnetic_order": "none"}, "notes_on_the_results": {"notes": ["Its lines under 50 cm⁻¹ aren't counted among the strongest, in the shares or in the efficiencies. They lie close to the laser's own line, and their areas go nearly as the inverse square of an unsure frequency. As calculated, and in percent of the strongest line above 50 cm⁻¹, those areas are under 1 at 36, under 1 at 36 and 2 at 39 cm⁻¹.", "The line at 296 cm⁻¹ is 82% as strong as the strongest, so a small error could make them change places.", "In the vibration at 361 cm⁻¹, with the largest move of an atom taken as 0.1 Å, the first-order changes of length include +0.10 Å for V–S (2.24 Å long) and 0.00 to +0.03 Å for Ag–S (2.48 to 2.52 Å long, and changing most at 2.48).", "For the three strongest lines above 50 cm⁻¹, the sites with at least 15% of the kinetic energy are: S1 (99%) in the A1 line at 361 cm⁻¹; S1 (96%) in the A1 line at 296 cm⁻¹; S1 (94%) in the B1 line at 298 cm⁻¹. An element's sites are numbered in the structure's order.", "With a least direct gap of only 1.16 eV in r²SCAN+rVV10, the Raman strengths are rough, and in our test a gap of 1.2 eV gave ZnO the wrong strongest line. They grow fast as a gap narrows, so any error in the gap shows in them, and a laser of 2.33 eV that is near the real gap, or above it, gives other strengths, by resonance.", "The lowest frequency is too near zero to tell whether the crystal would distort, since for such a vibration a real one under 20 cm⁻¹ can't be told from an imaginary one.", "Polar modes are given at their transverse frequencies, with only the Raman area that is scattered within about 15 cm⁻¹ of those. Their longitudinal and oblique waves scatter at other frequencies, up to 406 cm⁻¹, and are left out of the lines, the total and the shares.", "A separate calculation of its harmonic spectrum, by frozen waves, found no imaginary mode at its own wavevectors."]}, "run_times": {"this_property": ["r²SCAN+rVV10 finite-difference Γ-point phonons with their ground state (16 atoms, 54 k-points): 1.9 min on 16 vCPUs (AMD EPYC).", "r²SCAN DFPT permittivity and Born charges with their ground state (16 atoms, 54 k-points, further k-points of its own for the field's response): 21 s on 16 vCPUs (AMD EPYC).", "r²SCAN DFPT Raman tensors and χ⁽²⁾ with their ground state (16 atoms, 36 k-points, further k-points of its own for the field's response): 6.4 min on 16 vCPUs (AMD EPYC).", "Together these used 2.3 vCPU-hours."]}}